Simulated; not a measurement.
{"formula": "BaAu2Si", "space_group": "Pm", "property": "orbital make-up of the electronic states", "method": {"name": "r²SCAN, with Löwdin's projections of the states", "program": "our DFT code", "known_error": "In our tests on 61 crystals, our DFT code and VASP agreed within 0.05 eV on a centre and 1 point on a share nine times in ten, but another choice of orbitals often changes a share by 10 to 60% of itself, and typically moves a centre by 0.1 eV, or by 0.3 for an early metal's d and 0.7 for a metal's p."}, "notes": ["Our DFT code projects the states on free atoms' orbitals, made orthogonal by Löwdin's method, and our own script averages over energy, so counts and shares are approximate.", "A shell's centre is the mean energy of the middle 80% of its filled states, over all its element's atoms, and its marks are the means around their 10% and 90% points. Its count includes its share of the bonds, so a formally empty shell has one too.", "Energies are from the Fermi level, and states are counted down to −12 eV, or −17 for Ba 5p and Si 3p. A shell may have gaps between its marks, so its centre is a mean and needn't be a level. Weight in a distant band can pull a mark far out, and the centre too.", "Densities of states are of both spins, and are converged to about 5%, except beside narrow peaks and in dips. Those at the Fermi level are averaged over about 0.1 eV, so beside a steep edge they take in its tail.", "The rest of the states lies in shells that aren't named, such as most elements' outer s, or in no orbital, as between the atoms. Most metals' empty p shells aren't projected on, so their neighbours' counts and shares take in part of that weight.", "The empty d shell of Ba is projected on for the shares, and not for the counts.", "The d shell of Ba is wide enough to take in part of the neighbours' states, so its weight at the Fermi level can be too high.", "These states are calculated without spin–orbit coupling, which would split Au 5d and Ba 5p."], "structure": {"cell": {"a": 4.747, "b": 4.613, "c": 5.092, "beta": 94.24}, "sites": [["Ba", "1a", 0, 0, 0], ["Au", "1a", 0.4838, 0, 0.5206], ["Au", "1b", 0.8225, 0.5, 0.4462], ["Si", "1b", 0.3211, 0.5, 0.5527]], "relaxed_in": "r²SCAN", "starting_structure": "a calculated one from the Alexandria database"}, "values": {"filled_shells": {"Ba 5p": {"electrons_per_atom": 6.0, "centre_eV": -14.14, "lower_mark_eV": -14.2, "upper_mark_eV": -14.0}, "Au 5d": {"electrons_per_atom": 9.7, "centre_eV": -5.01, "lower_mark_eV": -6.4, "upper_mark_eV": -3.9}, "Si 3p": {"electrons_per_atom": 3.6, "centre_eV": -2.87, "lower_mark_eV": -6.6, "upper_mark_eV": -0.5}}, "states_at_the_fermi_level_per_eV_per_atom": 0.22, "mean_states_per_eV_per_atom_in_ranges_from_the_fermi_level": {"−1.5 to 0 eV": 0.41, "−0.3 to 0 eV": 0.23, "0 to 0.3 eV": 0.26, "0 to 1.5 eV": 0.46}, "shares_at_the_fermi_level_percent": {"Si 3p": 36, "Ba 5d": 29, "Au 5d": 10, "the rest": 25}, "states_at_the_fermi_level_per_eV_per_atom_of_its_element": {"Ba 5d": 0.25, "Au 5d": 0.047, "Si 3p": 0.32}}, "ground_state": {"method": "r²SCAN", "program": "our DFT code", "energy_above_hull_meV_per_atom": 73, "magnetic_order": "none"}, "notes_on_the_results": {"notes": ["Within 1.5 eV of the Fermi level the density of states, per eV and atom and averaged over about 0.1 eV, is highest (0.78) at +1.15 eV. Within 1.5 eV of the Fermi level it is lowest (0.19) at −0.10 eV."]}, "run_times": {"this_property": ["Our DFT code, r²SCAN single point with density of states, 2 runs (4 atoms, 448 k-points, 2,548-point k-mesh for the density of states): 25 to 28 s each on 16 vCPUs (AMD EPYC).", "Of these, the runs added for the analysis of the shells (methods run: r²SCAN) used 6.7 vCPU-minutes.", "Of these, the runs added for the analysis of the Fermi level (methods run: r²SCAN) used 7.5 vCPU-minutes.", "A calculation may also rest on runs that weren't added for it."]}}